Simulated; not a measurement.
{"formula": "Ir2Si", "space_group": "Pnma", "property": "vacancy", "of": {"defect": "Ir vacancy", "site": ["Ir", "4c", 0.0232, 0.25, 0.2], "charge": 0}, "method": {"name": "r²SCAN supercell, relaxed in a fixed cell", "program": "dft", "known_error": "In 25 pure metals the vacancy's energy was 0.3 eV from the measured one on average and up to 1.1 eV off; no alloy or metallic compound was checked, and of magnetic compounds only two oxides, whose O vacancies were 0.3 and 0.9 eV too high."}, "notes": ["It is in a supercell of 48 atoms that repeats every 9.3 Å.", "An element's sites are numbered in the order in which the structure lists them.", "The values leave out spin–orbit coupling.", "The remaining notes are on the crystal's structure and ground state.", "A real form can lie above another if it is made at high pressure or temperature. DFT can also misrank two forms, as r²SCAN puts rutile above anatase, and hcp Co above bcc."], "caution": "Some of these results are doubtful; see the notes after them.", "values": {"formation_energy_with_its_atom_put_in_its_element_eV": 0.89, "the_same_with_no_atom_moved_eV": 1.21, "element_as": "fcc Ir (space group Fm-3m)", "change_of_net_moment_muB": 0.0}, "structure": {"cell": {"a": 5.281, "b": 3.985, "c": 7.669}, "sites": [["Ir", "4c", 0.0232, 0.25, 0.2], ["Ir", "4c", 0.1603, 0.25, 0.574], ["Si", "4c", 0.2063, 0.25, 0.8989]], "relaxed_in": "r²SCAN", "starting_structure": "a calculated one from the Materials Project"}, "ground_state": {"method": "r²SCAN", "program": "dft", "energy_above_hull_meV_per_atom": 75, "magnetic_order": "none"}, "notes_on_the_results": {"notes": ["Of the sites that DFT relaxed, the cheapest is Ir1.", "Relaxing moves the nearest atoms: 5 Si by 0.06 Å inwards on average; 7 Ir by 0.01 Å outwards on average.", "A learned potential (PET-OMat) gave DFT its first guesses, and found no other low minimum by pushing the atoms around this vacancy. Also relaxed: Ir2, 0.19 eV higher (its largest move is Si's 0.14 Å). That comparison is only on the relaxation's coarser k-points.", "The crystal lies above a mixture that has elemental Ir, so Ir's chemical potential in it may be above the element's, which would raise the energy by as much.", "The remaining notes are on the crystal's structure and ground state.", "Another structure of this formula, one from Alexandria in space group Fm-3m, lies 43 meV per atom below the crystal."]}, "run_times": {"this_property": ["The learned potential PET-OMat, relaxations of a supercell with a vacancy (47 atoms, 2 defect positions): 24 s on 16 vCPUs (AMD EPYC).", "r²SCAN relaxation in a fixed cell, 3 runs (3×3×3 k-mesh, 5 steps): from 31 s (47 atoms) to 37 s (48 atoms) on 16 vCPUs (AMD EPYC), summing to 1.7 min.", "r²SCAN single point, 7 runs (47 atoms): from 22 s (3×3×3 k-mesh) to 2.1 min (256 k-points) on 16 vCPUs (AMD EPYC), summing to 6.6 min.", "r²SCAN single point, 2 runs (12 atoms): 5 s (108 k-points) and 44 s (1,024 k-points) on 4 vCPUs.", "Together these used 2.4 vCPU-hours.", "Its runs, timed or not, include those on the perfect crystal, but not any shared ones behind its element's energy."]}}